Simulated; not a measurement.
{"material": "amorphous Hf₀.₈Er₀.₂O₁.₉ on InP", "family": "amorphous insulators on silicon, germanium and other cubic channels", "design": {"channel": "InP", "host": "Hf", "guest": "Er", "share": 0.2, "nitrogen": 0}, "what": "one cell of amorphous Hf₀.₈Er₀.₂O₁.₉", "formula": "Er6Hf24O57", "method": "Quenched from the melt with the learned potential PET-MAD, which also gave the vibrations, and relaxed with its cell in r²SCAN (our DFT code). The gap with vibrations is from one snapshot, so its difference from the gap at rest is noisy. A gap is at Γ. It passes over one filled level for every 20 anions, and up to as many empty ones that are spread over fewer than ten atoms. The optical permittivity is from r²SCAN in VASP.", "check_against_measurements": {"summary": "This method failed its check, against internal photoemission from one group on 12 channels and photoemission from seven groups on silicon. Between channels, a change in the insulator's conduction edge over the channel's valence edge was 0.68 eV off (root mean square), where 0.5 was allowed and predicting no change gives 0.70. A change of insulator was 0.69 eV off for electrons, against 0.64, and 0.87 for holes, against 0.92. Without silica, both were about twice as far off as predicting no change. Against internal photoemission, the conduction edges of insulators other than silica lay 0.5 eV too low on silicon, on average, and 0.5 eV too high on germanium. Barriers for holes were 0.7 eV too high on average, and Al₂O₃'s and HfO₂'s on silicon 0.9 to 2.3 eV too high. Nine of the alloy channels weren't compared, SiGe among them. The channel's gap, which the barrier for electrons subtracts, is unchecked, as are the density, the permittivity and the bonds.", "properties": {}}, "known_limit": "Where our DFT code holds a lanthanide's 4f shell in the core, it uses pslibrary's PAW files with an added f projector. That projector was set by agreement with VASP, so a repeat in VASP isn't wholly independent.", "caveats": ["The learned potential treated Er as Y. DFT has Er with its 4f shell in the core, so the edges leave out any 4f levels.", "By our own rule, a cell is partly crystallised if its cations' strongest Bragg peak is over half a perfect crystal's. Glassy ones have 0.15 to 0.4 of it, and some lie between.", "The hybrid's gaps of these glasses can miss those of real films by about 2 eV either way. Silica's is 9.9 eV against a measured 8.9 (Afanas'ev and Stesmans, 2000)."], "quench_ps": 13.8, "partly_crystallised": false, "density_g_cm3": 8.974, "optical_permittivity_zz": 4.088, "gap_ev": {"r2scan": 4.665, "hse06": 5.736, "dielectric_dependent_pbe0": 6.441, "dielectric_dependent_pbe0_with_vibrations": 6.259}, "cations": {"Er": {"anions_around": 7.0, "median_bond_angstrom": 2.296}, "Hf": {"anions_around": 6.167, "median_bond_angstrom": 2.088}}, "largest_force_left_ev_angstrom": 0.04, "structure_from_learned_potential": {"lattice_angstrom": [[10.493, 0.0, 0.0], [0.0, 10.493, 0.0], [0.0, 0.0, 10.493]], "sites_fractional": [["O", 0.6107, 0.9319, 0.3161], ["O", 0.7705, 0.2997, 0.0618], ["O", 0.3704, 0.062, 0.3745], ["Hf", 0.4323, 0.7019, 0.6328], ["O", 0.9099, 0.2722, 0.7879], ["Hf", 0.8952, 0.7448, 0.3145], ["O", 0.3628, 0.9862, 0.898], ["O", 0.958, 0.5799, 0.1869], ["O", 0.2377, 0.1237, 0.1186], ["Hf", 0.1198, 0.5867, 0.5481], ["O", 0.4945, 0.5351, 0.5906], ["O", 0.0053, 0.0144, 0.5783], ["O", 0.6052, 0.5732, 0.0482], ["Hf", 0.1451, 0.8901, 0.499], ["O", 0.7514, 0.1036, 0.4896], ["Hf", 0.865, 0.1649, 0.9601], ["O", 0.4695, 0.9713, 0.1439], ["O", 0.286, 0.9547, 0.6206], ["Hf", 0.4253, 0.1583, 0.1925], ["Hf", 0.9738, 0.4499, 0.8463], ["O", 0.2818, 0.7498, 0.461], ["O", 0.1562, 0.3554, 0.801], ["O", 0.1694, 0.4748, 0.4017], ["O", 0.995, 0.5095, 0.6618], ["O", 0.6903, 0.356, 0.5743], ["Hf", 0.271, 0.5509, 0.865], ["O", 0.3323, 0.7369, 0.8263], ["Er", 0.5604, 0.0471, 0.8496], ["O", 0.5076, 0.4994, 0.3251], ["O", 0.0309, 0.7332, 0.4503], ["O", 0.852, 0.9273, 0.3613], ["Hf", 0.0832, 0.2159, 0.6793], ["O", 0.8572, 0.7887, 0.883], ["Hf", 0.9021, 0.3925, 0.1702], ["O", 0.5864, 0.8298, 0.9758], ["O", 0.8205, 0.0503, 0.7848], ["O", 0.5859, 0.2193, 0.2715], ["O", 0.7088, 0.0587, 0.014], ["Hf", 0.401, 0.1148, 0.5702], ["O", 0.31, 0.5938, 0.0509], ["O", 0.972, 0.257, 0.2905], ["Hf", 0.7731, 0.2064, 0.6549], ["Hf", 0.4185, 0.8725, 0.3309], ["Hf", 0.6795, 0.9141, 0.4935], ["O", 0.7665, 0.7536, 0.1444], ["O", 0.0894, 0.5916, 0.9162], ["O", 0.0906, 0.8092, 0.6831], ["Er", 0.5948, 0.3757, 0.9814], ["Hf", 0.9281, 0.1001, 0.4111], ["O", 0.6385, 0.4941, 0.8099], ["Hf", 0.6798, 0.6669, 0.8891], ["Hf", 0.97, 0.7048, 0.0215], ["Er", 0.3196, 0.5475, 0.2559], ["O", 0.572, 0.0325, 0.6297], ["O", 0.1268, 0.083, 0.81], ["Hf", 0.2195, 0.9062, 0.8053], ["O", 0.8494, 0.5571, 0.9475], ["Er", 0.1795, 0.2677, 0.3508], ["Hf", 0.5219, 0.3803, 0.6938], ["O", 0.7439, 0.4462, 0.278], ["Hf", 0.662, 0.9195, 0.1281], ["Er", 0.3818, 0.7979, 0.0359], ["Hf", 0.6402, 0.6129, 0.2368], ["Hf", 0.6065, 0.3548, 0.3949], ["O", 0.4038, 0.1943, 0.7438], ["O", 0.9432, 0.2441, 0.5486], ["O", 0.5785, 0.7398, 0.7453], ["Hf", 0.9136, 0.8914, 0.7277], ["O", 0.4667, 0.2862, 0.5153], ["Hf", 0.1213, 0.9705, 0.1433], ["O", 0.1309, 0.8524, 0.9715], ["O", 0.1, 0.018, 0.3463], ["O", 0.2146, 0.2057, 0.546], ["O", 0.5074, 0.8219, 0.5006], ["Er", 0.282, 0.2117, 0.9177], ["O", 0.9718, 0.0644, 0.0676], ["O", 0.3288, 0.3336, 0.2319], ["O", 0.0015, 0.3366, 0.0129], ["O", 0.476, 0.7199, 0.2242], ["O", 0.4043, 0.4135, 0.8608], ["O", 0.7268, 0.698, 0.386], ["O", 0.0006, 0.8206, 0.1732], ["O", 0.8, 0.8242, 0.6087], ["O", 0.2636, 0.5792, 0.6675], ["O", 0.4708, 0.2059, 0.013], ["O", 0.6455, 0.2431, 0.8024], ["O", 0.2625, 0.8504, 0.2115]]}, "structure_after_r2scan": {"lattice_angstrom": [[10.95, 0.129, -0.052], [0.129, 10.31, 0.177], [-0.052, 0.177, 10.166]], "sites_fractional": [["O", 0.5893, 0.9536, 0.3358], ["O", 0.7898, 0.3062, 0.0539], ["O", 0.3604, 0.0676, 0.3696], ["Hf", 0.4244, 0.6948, 0.6442], ["O", 0.9193, 0.2796, 0.8036], ["Hf", 0.888, 0.7537, 0.3157], ["O", 0.3535, 0.9853, 0.9007], ["O", 0.9498, 0.5927, 0.2097], ["O", 0.2364, 0.1318, 0.1221], ["Hf", 0.1347, 0.5756, 0.5277], ["O", 0.489, 0.5293, 0.5934], ["O", 0.9733, 0.9737, 0.541], ["O", 0.6077, 0.5654, 0.0563], ["Hf", 0.1368, 0.8847, 0.4921], ["O", 0.7456, 0.102, 0.4989], ["Hf", 0.8504, 0.1503, 0.9577], ["O", 0.4725, 0.9699, 0.1415], ["O", 0.2737, 0.9546, 0.6074], ["Hf", 0.4301, 0.1594, 0.1949], ["Hf", 0.992, 0.445, 0.8812], ["O", 0.2663, 0.7417, 0.4435], ["O", 0.1724, 0.3705, 0.8334], ["O", 0.1786, 0.4672, 0.3805], ["O", 0.0361, 0.462, 0.646], ["O", 0.6952, 0.3596, 0.577], ["Hf", 0.2694, 0.5472, 0.8716], ["O", 0.3233, 0.7419, 0.8263], ["Er", 0.5471, 0.047, 0.8657], ["O", 0.516, 0.4902, 0.3284], ["O", 0.0225, 0.7239, 0.4538], ["O", 0.8265, 0.9503, 0.2964], ["Hf", 0.0901, 0.264, 0.6681], ["O", 0.8508, 0.7757, 0.8761], ["Hf", 0.8998, 0.4071, 0.1754], ["O", 0.5924, 0.8347, 0.9797], ["O", 0.8397, 0.0446, 0.7808], ["O", 0.5908, 0.2316, 0.2401], ["O", 0.7048, 0.0551, 0.0236], ["Hf", 0.3843, 0.1223, 0.5727], ["O", 0.3153, 0.5965, 0.0559], ["O", 0.9667, 0.2627, 0.297], ["Hf", 0.7894, 0.2122, 0.6583], ["Hf", 0.4084, 0.8732, 0.3265], ["Hf", 0.6475, 0.9124, 0.5178], ["O", 0.768, 0.749, 0.1381], ["O", 0.0882, 0.6084, 0.9139], ["O", 0.0899, 0.8137, 0.6845], ["Er", 0.6022, 0.3636, 0.9963], ["Hf", 0.9117, 0.0925, 0.3938], ["O", 0.6521, 0.4822, 0.8214], ["Hf", 0.6831, 0.6619, 0.8982], ["Hf", 0.9676, 0.712, 0.0245], ["Er", 0.3324, 0.5382, 0.2592], ["O", 0.5421, 0.015, 0.6427], ["O", 0.1465, 0.1086, 0.7876], ["Hf", 0.2111, 0.9155, 0.801], ["O", 0.861, 0.5475, 0.974], ["Er", 0.1742, 0.2504, 0.3154], ["Hf", 0.5314, 0.3762, 0.7023], ["O", 0.7466, 0.4465, 0.2902], ["Hf", 0.6652, 0.9197, 0.1541], ["Er", 0.4, 0.7957, 0.0281], ["Hf", 0.6405, 0.6119, 0.247], ["Hf", 0.6151, 0.3402, 0.3937], ["O", 0.4081, 0.2054, 0.7455], ["O", 0.9484, 0.2208, 0.5548], ["O", 0.5673, 0.7255, 0.7564], ["Hf", 0.9112, 0.8792, 0.7158], ["O", 0.4827, 0.2732, 0.5127], ["Hf", 0.123, 0.9709, 0.1322], ["O", 0.101, 0.8706, 0.9547], ["O", 0.095, 0.025, 0.3368], ["O", 0.2134, 0.2239, 0.5323], ["O", 0.4902, 0.8089, 0.5013], ["Er", 0.2856, 0.2083, 0.9175], ["O", 0.9786, 0.0833, 0.0663], ["O", 0.3364, 0.3315, 0.2265], ["O", 0.0385, 0.3692, 0.0529], ["O", 0.4818, 0.7217, 0.2285], ["O", 0.4194, 0.4289, 0.8629], ["O", 0.7192, 0.7185, 0.3838], ["O", 0.0061, 0.8255, 0.1785], ["O", 0.7843, 0.8185, 0.6096], ["O", 0.2638, 0.5774, 0.6652], ["O", 0.4704, 0.2011, 0.0046], ["O", 0.6564, 0.2257, 0.8097], ["O", 0.2693, 0.8547, 0.1887]]}, "run_times": ["r²SCAN and HSE06 on the channel's crystal in our DFT code (8 atoms): 28 s on 16 vCPUs (AMD EPYC).", "melt, quench and vibrations of the glass with PET-MAD, 6 runs (87 atoms): 873 to 2,507 s each on 4 vCPUs (AMD EPYC, Intel Xeon).", "r²SCAN relaxation of the glass in our DFT code, 6 runs (87 atoms): 126 to 917 s each on 16 vCPUs (AMD EPYC, Intel Xeon).", "levels of the glass in our DFT code, once with HSE06 and twice with dielectric-dependent PBE0, 6 runs (87 atoms): 383 to 683 s each on 16 vCPUs (Intel Xeon).", "melt and quench of the insulator on the channel with PET-MAD, 10 runs (245 atoms): 851 to 1,421 s each on 16 vCPUs (AMD EPYC).", "r²SCAN relaxation of the stack in our DFT code, 10 runs (245 atoms): 299 to 832 s each on 16 vCPUs (AMD EPYC, Intel Xeon)."]}